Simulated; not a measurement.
{"formula": "FeCr(PO4)2", "space_group": "P2_1/m", "property": "electronic permittivity and Born charges", "method": {"name": "HSE06 perturbation theory, with the ions held, on the structure from r²SCAN+U (U = 2.5 eV on Fe and 1 eV on Cr), in its magnetic order", "program": "dft", "known_error": "In our tests of HSE06 on 15 magnetic insulators, beside four in which it gave no value or didn't finish, the electronic permittivity was typically 6% from the measured one, and no crystal's mean error was much over 10%, except in two compounds of Eu, whose values were 20 and 51% too high."}, "notes": ["The indices and the reflectance, at normal incidence, hold well below the gap and above the vibrations, and the polarisability is by Clausius and Mossotti's relation. A single permittivity is a mean over directions, and the single index and the reflectance follow from the mean electronic permittivity. The principal indices are listed lowest first, and the birefringence is their spread.", "Tensors have x along a and y in the plane of a and b, and a Born tensor is that of the atom at its site's listed position, with a row for each direction of the field. An element's sites are numbered in the structure's order.", "The structure's stability wasn't tested in HSE06.", "The remaining notes are on the crystal's structure and ground state.", "In our tests on oxides, the gap in r²SCAN with a U missed measured ones by 0.5 eV on average, and was about as often too wide as too narrow.", "r²SCAN+U can choose the wrong magnetic order, or give one to a crystal that really has none."], "structure": {"cell": {"a": 4.747, "b": 5.708, "c": 9.792, "beta": 91.22}, "sites": [["Fe", "2e", 0.0502, 0.25, 0.2302], ["Cr", "2e", 0.4532, 0.25, 0.727], ["P", "2e", 0.6109, 0.25, 0.4128], ["P", "2e", 0.8973, 0.25, 0.9066], ["O", "2e", 0.2098, 0.25, 0.8826], ["O", "2e", 0.2956, 0.25, 0.3874], ["O", "2e", 0.6808, 0.25, 0.564], ["O", "2e", 0.8398, 0.25, 0.0578], ["O", "4f", 0.2598, 0.5431, 0.1695], ["O", "4f", 0.2448, 0.5404, 0.6631]], "relaxed_in": "r²SCAN+U (U = 2.5 eV on Fe and 1 eV on Cr)", "starting_structure": "a calculated one from the Materials Project"}, "values": {"electronic_permittivity": 3.53, "refractive_index": 1.88, "principal_refractive_indices": [1.857, 1.863, 1.916], "birefringence": 0.059, "reflectance_below_the_gap": 0.093, "electronic_polarisability_Å3_per_formula_unit": 14.5, "electronic_permittivity_tensor": [[3.51, 0, 0.08], [0, 3.45, 0], [0.08, 0, 3.63]], "born_charges_e": [{"site": "Fe", "mean": 3.78, "tensor": [[3.7, 0, 0.11], [0, 3.84, 0], [0.5, 0, 3.8]]}, {"site": "Cr", "mean": 3.45, "tensor": [[3.41, 0, 0.05], [0, 3.52, 0], [-0.32, 0, 3.42]]}, {"site": "P1", "mean": 3.95, "tensor": [[3.85, 0, -0.34], [0, 3.37, 0], [0.54, 0, 4.64]]}, {"site": "P2", "mean": 3.95, "tensor": [[3.7, 0, 0.58], [0, 3.41, 0], [-0.33, 0, 4.76]]}, {"site": "O1", "mean": -1.77, "tensor": [[-2.58, 0, 0.76], [0, -1.01, 0], [1.06, 0, -1.71]]}, {"site": "O2", "mean": -1.9, "tensor": [[-2.78, 0, -0.96], [0, -1.07, 0], [-1.09, 0, -1.84]]}, {"site": "O3", "mean": -1.88, "tensor": [[-1.18, 0, 0.28], [0, -1.04, 0], [0.21, 0, -3.43]]}, {"site": "O4", "mean": -1.99, "tensor": [[-1.15, 0, -0.33], [0, -1.14, 0], [-0.25, 0, -3.67]]}, {"site": "O5", "mean": -1.9, "tensor": [[-1.71, -0.29, -0.54], [-0.34, -2.48, 0.43], [-0.48, 0.29, -1.51]]}, {"site": "O6", "mean": -1.9, "tensor": [[-1.77, 0.25, 0.46], [0.29, -2.46, 0.5], [0.32, 0.37, -1.48]]}]}, "ground_state": {"method": "r²SCAN+U", "program": "dft", "energy_above_hull_meV_per_atom": 17, "magnetic_order": "antiferromagnetic"}, "run_times": {"this_property": ["HSE06 single point (48 atoms, 12 k-points, spin-polarised): 80 s on 16 vCPUs (AMD EPYC).", "HSE06 DFPT permittivity and Born charges with their ground state (48 atoms, 12 k-points, further k-points of its own for the field's response, spin-polarised): 12 min on 32 vCPUs (Intel Xeon).", "Together these used 7.0 vCPU-hours."]}}